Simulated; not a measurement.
{"formula": "C13H18N2O4S", "space_group": "P-1", "property": "spin–orbit splittings at the band edges", "method": {"name": "r²SCAN with spin–orbit coupling", "program": "dft", "known_error": "In our tests on 11 semiconductors with no atom heavier than tellurium, r²SCAN's split-off energies were typically 5% under the measured ones (in Carrier and Wei, arXiv:cond-mat/0403409), while its gaps are usually too narrow, and its spin splittings have had only one test against measurement (Sakano et al., arXiv:1205.3005)."}, "notes": ["The bands, and so the gap, were made self-consistent with spin–orbit coupling, with no atom moved.", "The crystal has an inversion, which with time reversal keeps every level twofold, so no band's spins are split.", "Coordinates of k are in the reciprocal axes of the conventional cell.", "The remaining notes are on the crystal's structure and ground state.", "In a crystal of molecules, the gap in r²SCAN+rVV10 was typically 35 to 45% narrower than by G₀W₀ in our tests."], "structure": {"cell": {"a": 7.837, "b": 8.892, "c": 10.092, "alpha": 87.37, "beta": 80.49, "gamma": 75.45}, "sites": [["C", "2i", 0.0445, 0.3277, 0.3674], ["C", "2i", 0.0665, 0.2671, 0.1254], ["C", "2i", 0.0823, 0.5267, 0.1867], ["C", "2i", 0.0972, 0.7705, 0.256], ["C", "2i", 0.1418, 0.8633, 0.3589], ["C", "2i", 0.1326, 0.3563, 0.225], ["C", "2i", 0.2913, 0.9113, 0.9262], ["C", "2i", 0.3365, 0.2993, 0.206], ["C", "2i", 0.3629, 0.1852, 0.6074], ["C", "2i", 0.3741, 0.3388, 0.5892], ["C", "2i", 0.3941, 0.1185, 0.7304], ["C", "2i", 0.412, 0.4151, 0.6934], ["C", "2i", 0.439, 0.3355, 0.8135], ["H", "2i", 0.0614, 0.4341, 0.8133], ["H", "2i", 0.0775, 0.6873, 0.8699], ["H", "2i", 0.0169, 0.9424, 0.4037], ["H", "2i", 0.1005, 0.6366, 0.6265], ["H", "2i", 0.0823, 0.3922, 0.4423], ["H", "2i", 0.0808, 0.2045, 0.3916], ["H", "2i", 0.0909, 0.1441, 0.1519], ["H", "2i", 0.1312, 0.278, 0.0223], ["H", "2i", 0.1522, 0.5471, 0.0874], ["H", "2i", 0.162, 0.9945, 0.9323], ["H", "2i", 0.2049, 0.7926, 0.4366], ["H", "2i", 0.2272, 0.9357, 0.3088], ["H", "2i", 0.2771, 0.7935, 0.944], ["H", "2i", 0.3331, 0.1209, 0.5292], ["H", "2i", 0.3526, 0.3975, 0.4945], ["H", "2i", 0.3742, 0.9394, 0.9933], ["H", "2i", 0.42, 0.5351, 0.6845], ["H", "2i", 0.4683, 0.3919, 0.897], ["O", "2i", 0.0349, 0.8265, 0.1572], ["O", "2i", 0.1292, 0.618, 0.2837], ["O", "2i", 0.2978, 0.8682, 0.6668], ["O", "2i", 0.433, 0.3766, 0.1429], ["N", "2i", 0.3951, 0.1553, 0.261], ["N", "2i", 0.4311, 0.1876, 0.8318], ["S", "2i", 0.3979, 0.9177, 0.7581]], "relaxed_in": "r²SCAN+rVV10", "starting_structure": "a measured one from the Crystallography Open Database"}, "values": {"r²SCAN_gap_without_the_coupling_eV": 3.63, "r²SCAN_gap_with_the_coupling_eV": 3.63, "valence_top_at": "zone-boundary point k = (0, 0, 0.5)", "conduction_bottom_at": "near k = (0, 0.25, −0.08)", "valence_spin_splitting_meV": 0, "valence_spin_splitting_coefficient_α_eV_Å": 0, "conduction_spin_splitting_meV": 0, "conduction_spin_splitting_coefficient_α_eV_Å": 0}, "ground_state": {"method": "r²SCAN+rVV10", "program": "dft", "energy_above_hull_meV_per_atom": 219, "magnetic_order": "none"}, "notes_on_the_results": {"notes": ["Without the coupling, neither edge is a threefold level that lies clear of the other bands, so no split-off energy is given.", "The remaining notes are on the crystal's structure and ground state.", "Its volume ends 8% smaller than in the measured structure from which it began. The calculation leaves out thermal and zero-point expansion."]}, "run_times": {"this_property": ["r²SCAN single point, 2 runs (76 atoms): 6 s (18 k-points) and 41 s (72 k-points) on 16 vCPUs.", "r²SCAN single point with band energies, 2 runs (76 atoms, 18 k-points): 16 s (bands at 66 k-points) and 35 s (bands at 30 k-points) on 16 vCPUs.", "r²SCAN+SOC single point with band energies (76 atoms, 18 k-points, with a search for the band edges over many further k-points): 68 s on 16 vCPUs (Intel Xeon).", "Together these used 44 vCPU-minutes."]}}